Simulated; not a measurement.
{"step": "H2* → 2 H*", "covered_by": "chd*, 2 in the cell, or 1.3 a nm²", "abbreviations": {"chd": "1,3-cyclohexadiene, C6H8"}, "face": "Ru(0001)", "about": "Part of a network of reactions for the thermal atomic layer deposition of Ru on itself. The slab was cut from the crystal at rev-vdW-DF2's lattice (a = 2.711, c = 4.276 Å), and is 6.4 Å thick, with its lowest 50% of atoms held. In rev-vdW-DF2's tests of this slab with Cl, CO and an adatom, a finer k-mesh than the energies' moved an energy of adsorption by up to 0.01 eV (0.5%), a wider cell (where the site was the same) by 0.01 eV (0.6%), and more held layers by 0.07 eV (3.3%), where the percentages are of those energies' mean size.", "method": "Plane-wave PAW DFT in our DFT code. rev-vdW-DF2 made the structures and vibrations, from starts that learned potentials proposed, and r²SCAN+rVV10, optB88-vdW and RPBE are single points on those structures. optB88-vdW is close kin to rev-vdW-DF2, so their agreement shows little. RPBE has no dispersion, so it binds large fragments too weakly, to the slab and to each other. A star marks what is adsorbed. Energies are electronic, with no zero-point energy unless they say so. PET-MAD ran with D3 dispersion. The slab is Ru100, with its lowest 50 atoms held, in a cell of 1.59 nm² by 22.5 Å, with a dipole correction. Its k-mesh is 2×2 shifted for structures and 3×3 shifted for energies, which are extrapolated from a Gaussian smearing of 0.2 eV. Each energy had a search for lower electronic states. rev-vdW-DF2's also tested for a magnet, and the other methods have spin only where it found one. In a bond or a structure the slab's atoms are marked (s) and the layer's (l), and z is from the slab's highest atom under the layer alone. Atoms count as bonded within 1.22 times the sum of their covalent radii plus 0.1 Å, and hollows of different stacking aren't told apart. Wavenumbers are with the slab held still, so by the reduced mass the stretch of a bond to one of its atoms is too low, by up to about half where that atom is much the lighter. The layer is held still too, so the stretch of a heavy atom's bond to one of its light atoms can be several times too low. The layer's copies are spectators, and whatever the equation names is added to them. Every structure has that same count, which stay whole on the slab but are arranged anew, and its energy is taken against the layer alone, as its own search arranged it, which needn't be the lowest way. What is added can squeeze the spectators into the rest of a small cell, which can cost more than on a wide face at this coverage. Only a metal atom that is added, bare or in a complex, may bond to spectators, and not if one of its ligands is their like. Any other bond to one counts as another species, and so as another step. Whether such a layer would form, or last at a process's temperature, isn't tested here. Each reactant and product is at its lowest found, in a cell of its own with the whole layer. But H2* was sought by landing the free molecule, so a lower form may lie behind a barrier. A path may pass through such a form, and the values still count from the given one.", "the_layer_alone_in_rev-vdW-DF2": {"copies_by_their_bonds": {"C to 1 Ru (×3); C to 2 Ru; H to 1 Ru": 2}}, "search": "The learned potential PET-MAD began 18 scans and 40 guesses with the bonds half made, tried tops in 64 further arrangements of the spectators, and refined the lowest. DFT tried 3 of its lowest paths, and a lower one may exist. Moves between sites, of the spectators too, are taken to be faster than the step.", "known_errors": ["Against 15 barriers of small molecules on Ru, Rh, Ir and NiAl, derived from measurements (three are those of functionals that match molecular beams, one of them RPBE), the mean absolute error was 0.41 eV (46% of the mean size) in rev-vdW-DF2, 0.50 (55%) in r²SCAN+rVV10, 0.35 (39%) in optB88-vdW and 0.16 (18%) in RPBE. On average rev-vdW-DF2 put the 7 from the gas 0.56 eV (77%) too low, the 5 splittings on the surface 0.29 eV (31%) too low and the 3 recombinations 0.28 eV (22%) too high. In rev-vdW-DF2, 29 differences between them of over 0.2 eV (0.87 on average) were 58% off, and 86% had the right sign. So rev-vdW-DF2 missed our pass mark (0.2 eV and 25%, with differences under 50% off and 85% right in sign). RPBE met it. Trends between faces are barely tested. No measured case had a halogen, a precursor or a large ligand, or was on Mo or a silicide.", "That check is of clean faces. Among spectators only two values were checked, water's binding among O on Ru and CO's barrier to burning among O on Rh (with 0.44 of a layer, against the measured 0.5), and the mean absolute error was 0.18 eV (20% of the mean size) in rev-vdW-DF2, 0.33 (37%) in r²SCAN+rVV10, 0.18 (21%) in optB88-vdW and 0.27 (30%) in RPBE. These are too few for a pass.", "A lower arrangement may exist. A fragment that is no step's reactant has seldom had such a start.", "Of 161 random states and tops on covered faces, a search twice as long from another seed found one lower by over 0.1 eV for 29 (18%), by 1.12 eV at most, and only a higher one for 25. It found one for 1 of the 2 that had none.", "In 14 random cases with no spin in the narrower cells, VASP's r²SCAN+rVV10 gave the saddles' heights over their two ends within 0.008 eV of this program's on average (1.0% of their mean size), and 0.04 eV at worst."], "outcome": "The top is a saddle that was converged on DFT's forces, with a negative curvature along its mode. DFT relaxations from its two sides gave the structures before and after it. Those could stop at 0.05 eV/Å, so either may be a shelf and no true minimum.", "top_above_the_reactants_eV": {"covered": {"rev-vdW-DF2": 0.07, "r²SCAN+rVV10": 0.18, "optB88-vdW": 0.01, "RPBE": 0.13, "range": "0.17 eV, of values near zero (0.17 eV without RPBE)"}, "clean": {"rev-vdW-DF2": 0.04, "r²SCAN+rVV10": 0.02, "optB88-vdW": 0.05, "RPBE": 0.04}}, "top_above_the_free_molecule_eV": {"covered": {"rev-vdW-DF2": -0.4, "r²SCAN+rVV10": -0.47, "optB88-vdW": -0.37, "RPBE": -0.13, "range": "0.34 eV, 99% of their mean size (0.10 eV without RPBE)", "signs": "agree"}, "clean": {"rev-vdW-DF2": -0.49, "r²SCAN+rVV10": -0.67, "optB88-vdW": -0.39, "RPBE": -0.25}}, "top_above_the_products_eV": {"covered": {"rev-vdW-DF2": 0.8, "r²SCAN+rVV10": 0.93, "optB88-vdW": 0.67, "RPBE": 0.78, "range": "0.26 eV, 33% of their mean size (0.26 eV without RPBE)"}, "clean": {"rev-vdW-DF2": 0.75, "r²SCAN+rVV10": 0.79, "optB88-vdW": 0.72, "RPBE": 0.7}}, "reaction_energy_eV": {"covered": {"rev-vdW-DF2": -0.73, "r²SCAN+rVV10": -0.75, "optB88-vdW": -0.67, "RPBE": -0.65, "range": "0.10 eV, 14% of their mean size (0.08 eV without RPBE)", "signs": "agree"}, "clean": {"rev-vdW-DF2": -0.71, "r²SCAN+rVV10": -0.77, "optB88-vdW": -0.67, "RPBE": -0.66}}, "rise_of_the_top_from_the_clean_face_eV": {"rev-vdW-DF2": 0.09, "r²SCAN+rVV10": 0.2, "optB88-vdW": 0.02, "RPBE": 0.12, "range": "0.18 eV, 167% of their mean size (0.18 eV without RPBE)", "signs": "too near zero to tell"}, "entrance": "PET-MAD pressed the molecule through the layer onto the slab and lifted it off in several ways, and DFT relaxed only the highest point of the lowest one or two, with the height of its centre held and springs that keep its bonds from stretching far, which can raise it. A point whose layer then moved by over 0.8 Å is passed over, so the easiest way in may be lower. It lay 4.7 Å from the slab, and at -0.05 eV against the free molecule in rev-vdW-DF2. So no clear barrier over the gas was seen, but the potential may hide one further in. The layer moved by up to 0.3 Å in that relaxation, so a point further in may lie higher.", "rates": {"about": "By transition-state theory, at kT/h over the highest in free energy of the top and the two sides, with no tunnelling, diffusion or count of equivalent paths. Where two fragments meet, a constant is per site, and is to be multiplied by both coverages. The adsorbate's atoms vibrate harmonically on a rigid slab, with imaginary modes and those under 50 cm⁻¹ raised to that, which understates the entropy of what is loosely bound. They leave out the layer's own vibrations and the entropy of its arrangements.", "°C": [200, 300, 400], "forward": {"rev-vdW-DF2_zero_point_change_to_the_top_eV": -0.06, "rev-vdW-DF2_prefactor_over_the_top_at_300_°C_per_s": "7.7e+12", "log10_rate_constant_per_s": {"rev-vdW-DF2": [12.7, 12.8, 12.9], "r²SCAN+rVV10": [11.6, 11.8, 12.0], "optB88-vdW": [13.0, 13.1, 13.1], "RPBE": [12.1, 12.3, 12.4], "range": [1.4, 1.3, 1.1], "range_without_RPBE": [1.4, 1.3, 1.1]}}, "backward": {"rev-vdW-DF2_zero_point_change_to_the_top_eV": -0.05, "rev-vdW-DF2_prefactor_over_the_top_at_300_°C_per_s": "6.0e+13", "log10_rate_constant_per_s": {"rev-vdW-DF2": [5.7, 7.2, 8.3], "r²SCAN+rVV10": [4.3, 6.0, 7.3], "optB88-vdW": [6.6, 8.0, 9.0], "RPBE": [5.9, 7.4, 8.4], "range": [2.3, 2.0, 1.7], "range_without_RPBE": [2.3, 2.0, 1.7]}}, "from_the_gas": {"about": "Of an ideal gas that is trapped at every collision, and then either leaves or takes this step, on 15 sites a nm². It assumes a free way to where the path begins, which may be a ready hole in the layer, so the real chance may be orders of magnitude lower.", "collisions_per_site_and_s_at_10_Pa": [57000.0, 52000.0, 48000.0], "log10_chance_per_collision_if_the_way_in_is_free": {"rev-vdW-DF2": [0.0, 0.0, 0.0], "r²SCAN+rVV10": [0.0, 0.0, 0.0], "optB88-vdW": [0.0, 0.0, 0.0], "RPBE": [-0.2, -0.2, -0.3], "range": [0.2, 0.2, 0.3], "range_without_RPBE": [0.0, 0.0, 0.0]}}}, "in_rev-vdW-DF2": {"apart": {"H2*": "H to 1 Ru (×2)", "H*": "H to 3 Ru"}, "along_the_path": {"before": {"eV_against_the_top_on_the_structures_mesh": -0.01, "parting_H1–H2_Å": 0.94, "bonded": "H to 1 Ru (×2)"}, "top": {"eV_against_the_top_on_the_structures_mesh": 0.0, "parting_H1–H2_Å": 1.12, "bonded": "H to 1 Ru (×2)"}, "after": {"eV_against_the_top_on_the_structures_mesh": -0.65, "parting_H1–H2_Å": 3.1, "bonded": "H to 3 Ru (×2)"}}, "at_the_top": {"bonds_to_the_slab_Å": {"H1–Ru(s)": [1.67], "H2–Ru(s)": [1.67]}, "bader_charge_e": -0.14, "bader_charges_e": {"H1": -0.07, "H2": -0.07}, "work_function_eV": {"the_layer_alone": 4.05, "with_it": 4.22}, "wavenumbers_cm-1": "668i 171 282 311 1827 1885", "to_the_nearest_spectators_Å": ["H1–H(l) 2.70", "H2–H(l) 2.74"], "structure_Å": "H1 0.00 0.00 1.58; H2 -0.96 0.58 1.48; Ru(s) -0.34 0.25 -0.03; H(l) 2.68 0.14 1.90; H(l) -0.89 3.20 2.28"}}, "notes": ["Some of the clean face's values are from a cell of another width."], "doubts": ["Some of these results are doubtful; see the notes after them."], "notes_on_the_results": {"doubts": ["On PET-MAD 9 of 40 starts of H2* on the clean face broke up, so it may split as it lands. Its state is only the lowest that stayed whole."]}, "run_times": ["a search for a fragment's layers with the learned potential PET-MAD (226 atoms): 4,389 s on 16 vCPUs (AMD EPYC).", "anneals by molecular dynamics, and relaxations with a learned potential, and not DFT (128 atoms): 90 s on one shared H100.", "relaxations with a learned potential, and not DFT (128 atoms): 2 s on one shared H100.", "rev-vdW-DF2 relaxation of a slab in our DFT code, 5 runs (128 atoms): 167 to 510 s each on 16 vCPUs (AMD EPYC).", "rev-vdW-DF2 single point on a slab in our DFT code, with a search for lower electronic states, 4 runs (128 to 130 atoms): 69 to 2,016 s each on 16 vCPUs (AMD EPYC, Intel Xeon).", "a search for a fragment's poses with the learned potential PET-MAD (102 atoms): 235 s on 16 vCPUs (AMD EPYC).", "a search for a step's saddles with the learned potential PET-MAD, 2 runs (102 to 130 atoms): 951 to 1,530 s each on 16 vCPUs (AMD EPYC).", "a search for a fragment's poses among spectators with the learned potential PET-MAD (130 atoms): 654 s on 16 vCPUs (AMD EPYC).", "rev-vdW-DF2 search for a saddle and its ends in our DFT code, with the learned potential PET-MAD choosing the steps (130 atoms): 1,497 s on 16 vCPUs (AMD EPYC).", "r²SCAN+rVV10 single point on a slab in our DFT code, with a search for lower electronic states, 2 runs (128 to 130 atoms): 467 to 472 s each on 16 vCPUs (AMD EPYC, Intel Xeon).", "optB88-vdW single point on a slab in our DFT code, with a search for lower electronic states, 2 runs (128 to 130 atoms): 107 to 170 s each on 16 vCPUs (AMD EPYC, Intel Xeon).", "RPBE single point on a slab in our DFT code, with a search for lower electronic states, 2 runs (128 to 130 atoms): 165 to 175 s each on 16 vCPUs (Intel Xeon).", "rev-vdW-DF2 force constants of an adsorbate by finite differences in our DFT code (130 atoms): 341 s on 16 vCPUs (AMD EPYC)."]}